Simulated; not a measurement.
{"formula": "K3Na5Cl8", "space_group": "R-3m", "property": "relaxed structure and formation energy", "method": {"name": "r²SCAN+rVV10", "program": "dft"}, "notes": ["A learned potential took the relaxation's first steps, and DFT finished it. No distortion of lower symmetry was looked for, except any that an order of spins or orbitals brings, so the crystal may be unstable against one.", "The hull is built from a list of measured and predicted phases of these elements, in the same method. Most of those were relaxed by a learned potential and then loosely by DFT, which in a few left the potential's cell as it was.", "A label such as Na1 counts that element's sites, in the structure's order.", "The formation energy is relative to bcc K, bcc Na and Cl₂ molecules.", "Our list of phases has no other structure of this formula, so none was compared.", "The gap of a halide in r²SCAN+rVV10 is typically 25 to 35% too narrow, by our tests."], "values": {"formation_energy_eV_per_atom": -2.176, "energy_above_hull_meV_per_atom": 24, "cohesive_energy_eV_per_atom": 3.36, "band_gap_eV": 5.73, "gap_is_direct": true, "least_direct_gap_eV": 5.73, "density_g_per_cm3": 2.16, "volume_Å3_per_atom": 24.76, "magnetic_order": "none", "dimensions_of_bonding": 3, "is_polar": false, "nearest_neighbours_Å": {"Na–Cl": 2.8, "K–Cl": 3.03}, "neighbours": {"K": "6 Cl (4 at 3.03 and 2 at 3.04 Å) [KCl₆ octahedron, angles 85 to 95°]", "Na1": "6 Cl at 2.92 Å [NaCl₆ octahedron, angles 86 to 94°]", "Na2": "6 Cl at 2.92 Å [NaCl₆ octahedron, angles 85 to 95°]", "Na3": "6 Cl (2 at 2.80 and 4 at 2.81 Å) [NaCl₆ octahedron, angles 86 to 94°]", "Cl1": "3 Na at 2.80 Å and 3 K at 3.04 Å", "Cl2": "4 Na (2 at 2.81 and 2 at 2.92 Å) and 2 K at 3.03 Å"}, "lowest_mixture_of_other_formulas": [{"formula": "NaCl", "space_group": "Fm-3m", "share_of_atoms": 0.625, "formation_energy_eV_per_atom": -2.147, "structure_is_from": "the Materials Project"}, {"formula": "KCl", "space_group": "Fm-3m", "share_of_atoms": 0.375, "formation_energy_eV_per_atom": -2.288, "structure_is_from": "the Materials Project"}], "energy_above_that_mixture_meV_per_atom": 24}, "structure": {"cell": {"a": 8.215, "c": 20.339}, "sites": [["K", "9d", 0.5, 0, 0.5], ["Na", "3a", 0, 0, 0], ["Na", "3b", 0, 0, 0.5], ["Na", "9e", 0.5, 0, 0], ["Cl", "6c", 0, 0, 0.26], ["Cl", "18h", 0.1604, 0.8396, 0.5897]], "relaxed_in": "r²SCAN+rVV10", "before_relaxation": {"source": "a calculated one from the Alexandria database", "space_group": "R-3m", "cell": {"a": 8.399, "c": 20.748}, "sites": [["K", "9d", 0.5, 0, 0.5], ["Na", "3a", 0, 0, 0], ["Na", "3b", 0, 0, 0.5], ["Na", "9e", 0.5, 0, 0], ["Cl", "6c", 0, 0, 0.2594], ["Cl", "18h", 0.1607, 0.8393, 0.5893]]}}, "notes_on_the_results": {"notes": ["Through their 6 Cl, Na1 and Na2 each share edges with 6 Na, and corners with 6 Na (Na–Cl–Na 174°). Through its 6 Cl, Na3 shares edges with 8 Na. That count leaves out K.", "The relaxed crystal is itself among the listed phases, one from Alexandria.", "No moments survive from a start with parallel spins.", "The band gap is direct, at Γ."], "on_the_method": {"known_error": "On compounds with a large volume per atom in our tests, it missed measured formation enthalpies by 0.06 eV per atom and volumes by 1.7% on average. Its competing phases and elements may have used any of our builds. Put on one zero, their energies agreed within 0.13 meV per atom in nine of ten, but about one magnetic run in fifty ended in another state."}}, "run_times": {"relaxation_and_ground_state": ["The learned potential PET-MAD, first guess at the structure, which DFT may not use (16 atoms): 14 s on 4 vCPUs (Intel Xeon).", "r²SCAN+rVV10 single point, 2 runs (16 atoms): 9 s (100 k-points) and 15 s (3×3×3 k-mesh, spin-polarised) on 4 vCPUs (Intel Xeon).", "r²SCAN+rVV10 relaxation (16 atoms, 3×3×3 k-mesh, 4 steps): 6 s on 16 vCPUs (AMD EPYC).", "r²SCAN+rVV10 single point with band energies (16 atoms, 3×3×3 k-mesh, bands at 35 k-points): 5 s on 16 vCPUs (Intel Xeon).", "r²SCAN+rVV10 single point with band energies (16 atoms, 3×3×3 k-mesh, bands at 3 k-points): 11 s on 4 vCPUs (Intel Xeon).", "Together these used 6.2 vCPU-minutes."]}}